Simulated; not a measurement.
{"material": "YAu on ZnSe(001)", "family": "metallic compounds on III–V and II–VI semiconductors", "design": {"semiconductor": "ZnSe", "face": "(001)", "contact": "YAu"}, "name": "YAu on ZnSe(001)", "semiconductor": "ZnSe", "semiconductor_face": "(001)", "contact": "YAu", "contact_structure": "relaxed from COD 1510318", "contact_space_group": "Pm-3m", "spin": "none, so any magnetic order is left out", "terminating_element": null, "segregated_element": null, "method": "Periodic cells of alternating semiconductor and contact, each with two interfaces and its own orientation of the contact, which takes the strain. The learned potential PET-MAD chose each cell's endings and arrangement. Our DFT code then relaxed all but the semiconductor's middle in r²SCAN (PAW, 480 eV). A barrier joins r²SCAN's Fermi level to the bulk's HSE06 band edges through the electrostatic potential in that middle, with spin–orbit coupling in the valence edge. It and the interface energy are means of the cell's two interfaces. The interface energy is against the bulk semiconductor and the strained contact, whose strain energy is the learned potential's, at the chemical potentials given, which are in the middle of any range that is left free, and against the pure element for any added atoms. That with no reservoir has each cell at the potentials that favour it least, of those that the two crystals allow. A relaxation has settled once its forces are under 0.12 eV/Å and the next step promises under 0.03 eV, or once they are under 0.35 eV/Å and two steps have gained under 0.03 eV.", "check_against_measurements": {"summary": "This method failed its comparison with measurements on such contacts. Against 47 published barriers of cleanly laid contacts on III–V crystals, nearly all pure metals and two on an antimony-covered face, it was 0.30 eV off (root mean square), and 0.19 eV too low on average. The difference between two contacts on one crystal was 0.22 eV off, which is worse than the 0.17 eV of predicting none, though the difference between two semiconductors under one metal did beat that. These compounds, the ordered alloys and interface energies are unchecked. So these values are this method's, and aren't known to be a real contact's.", "properties": {}}, "notes": ["every interface is clean and at 0 K; the search lets the outer 3 to 4 Å of each crystal mix, which for a reactive metal can take up most or all of the contact, as that may be only 11 Å thick", "the search is short and can miss the lowest arrangement, and the barriers have no image lowering or band bending", "the k-mesh is shifted to leave out the zone's centre, so states at a band's very edge aren't sampled; a negative barrier means that the Fermi level lies in the band, and its size is rough", "VASP supplied the band edges' small steps from the k-mesh to the true extrema, and the spin–orbit shift", "the comparison with measurements above has no II–VI crystal; in a separate one, electron barriers on ZnS, ZnTe and CdTe were nearly 0.4 eV too low"], "caution": "Some of these results are doubtful; see the notes after them.", "electron_barrier_eV": -0.21, "hole_barrier_eV": 2.5, "hse06_band_gap_eV": 2.29, "interface_energy_J_per_m2": -0.99, "interface_energy_with_no_reservoir_J_per_m2": 0.45, "values_are": "means over the cells", "cells_without_a_result": 0, "barrier_standard_error_eV": 0.14, "barrier_standard_error_is": "from the 0.14 eV by which such a contact's cells usually scatter", "chemical_potentials_against_the_elements_eV": {"Zn": -0.85, "Se": -0.85, "Y": -0.94, "Au": -0.94}, "cells": [{"contact_face": "(100)", "contact_strains_percent": [-0.0, -0.0], "area_angstrom2": 64.2, "formula": "Au20Se37Y26Zn30", "electron_barrier_eV": -0.21, "hole_barrier_eV": 2.5, "interface_energy_J_per_m2": -0.99, "depth_of_the_deepest_atom_whose_bonding_differs_from_the_bulks_angstrom": 5.6, "k_mesh": [4, 4, 1], "largest_force_eV_per_angstrom": 0.042, "relaxation_settled": true, "thickest_mixed_layer_angstrom": 3.3, "contact_atoms": 46, "contact_atoms_over_3.6_angstrom_from_the_semiconductors": 29, "structure_from_the_learned_potential": {"lattice_angstrom": [[8.015, 0.0, 0.0], [0.0, 8.015, 0.0], [-2.859, 1.806, 41.685]], "species": ["Au", "Au", "Au", "Au", "Au", "Y", "Y", "Y", "Y", "Se", "Se", "Se", "Se", "Y", "Zn", "Se", "Se", "Se", "Se", "Zn", "Zn", "Zn", "Zn", "Zn", "Se", "Se", "Se", "Se", "Zn", "Zn", "Zn", "Zn", "Se", "Se", "Se", "Se", "Zn", "Zn", "Zn", "Zn", "Se", "Se", "Se", "Se", "Zn", "Zn", "Zn", "Zn", "Se", "Se", "Se", "Se", "Zn", "Zn", "Zn", "Zn", "Se", "Se", "Se", "Se", "Zn", "Zn", "Zn", "Zn", "Se", "Se", "Se", "Se", "Y", "Zn", "Zn", "Zn", "Zn", "Se", "Se", "Se", "Se", "Se", "Y", "Y", "Y", "Y", "Y", "Au", "Au", "Au", "Au", "Au", "Y", "Y", "Y", "Y", "Y", "Au", "Au", "Au", "Au", "Au", "Y", "Y", "Y", "Y", "Y", "Au", "Au", "Au", "Au", "Au", "Y", "Y", "Y", "Y", "Y"], "cartesian_positions_angstrom": [[0.639, 5.148, -15.378], [3.362, 6.895, -15.379], [6.868, 0.694, -15.352], [5.152, 3.338, -15.351], [2.006, 2.007, -14.723], [3.017, 4.538, -13.402], [0.979, 7.501, -13.402], [7.524, 3.05, -13.341], [4.498, 0.971, -13.337], [5.058, 3.493, -11.904], [6.963, 0.531, -11.887], [3.483, 6.899, -11.694], [0.524, 5.135, -11.694], [6.012, 6.018, -10.726], [2.006, 6.019, -9.625], [2.145, 3.845, -8.694], [1.866, 0.175, -8.688], [6.116, 3.986, -8.567], [5.908, 0.018, -8.561], [6.019, 6.007, -7.349], [0.234, 3.921, -7.224], [3.777, 0.083, -7.216], [3.973, 3.899, -7.163], [8.052, 0.109, -7.159], [4.004, 6.012, -5.745], [4.005, 1.976, -5.674], [0.004, 6.008, -5.742], [0.002, 2.033, -5.675], [6.011, 2.004, -4.25], [6.011, 6.011, -4.25], [2.004, 2.004, -4.25], [2.004, 6.011, -4.25], [6.011, 4.007, -2.834], [6.011, 8.014, -2.834], [2.004, 4.007, -2.834], [2.004, 8.014, -2.834], [0.0, 8.014, -1.417], [0.0, 4.007, -1.417], [4.007, 8.014, -1.417], [4.007, 4.007, -1.417], [0.0, 2.004, 0.0], [0.0, 6.011, 0.0], [4.007, 2.004, 0.0], [4.007, 6.011, 0.0], [2.004, 6.011, 1.417], [2.004, 2.004, 1.417], [6.011, 6.011, 1.417], [6.011, 2.004, 1.417], [2.004, 8.014, 2.834], [2.004, 4.007, 2.834], [6.011, 8.014, 2.834], [6.011, 4.007, 2.834], [4.007, 4.007, 4.25], [4.007, 8.014, 4.25], [0.0, 4.007, 4.25], [0.0, 0.0, 4.25], [3.984, 6.009, 5.704], [3.971, 2.003, 5.722], [-0.018, 6.011, 5.748], [0.055, 2.002, 5.6], [6.115, 2.041, 6.93], [1.905, 1.944, 7.098], [2.015, 6.006, 7.128], [5.948, 6.032, 7.132], [5.984, 3.891, 8.483], [6.061, 0.15, 8.535], [2.075, 8.025, 8.654], [1.943, 3.977, 8.726], [4.051, 1.992, 9.404], [7.835, 4.81, 10.036], [0.102, 7.336, 10.068], [3.444, 5.531, 10.133], [5.683, 6.265, 10.314], [3.946, 2.193, 12.199], [0.656, 0.565, 12.304], [7.168, 3.848, 12.357], [2.345, 5.436, 12.467], [5.52, 7.06, 12.73], [1.535, 2.988, 13.702], [6.363, 1.473, 13.797], [4.726, 4.572, 13.794], [3.072, 7.875, 13.808], [7.966, 6.21, 13.85], [3.942, 2.206, 15.774], [0.726, 0.628, 15.821], [7.143, 3.83, 15.814], [2.355, 5.442, 15.841], [5.537, 7.028, 15.898], [6.343, 1.42, 17.487], [3.134, 7.827, 17.51], [7.948, 6.226, 17.509], [4.75, 4.613, 17.487], [1.541, 3.03, 17.443], [0.743, 0.635, 19.287], [5.524, 7.027, 19.362], [2.344, 5.428, 19.327], [7.163, 3.819, 19.334], [3.936, 2.212, 19.267], [6.361, 1.406, 21.096], [3.138, 7.832, 21.177], [7.942, 6.241, 21.102], [4.745, 4.602, 21.096], [1.55, 3.026, 21.084], [0.798, 0.571, 22.959], [5.482, 7.078, 22.963], [2.398, 5.48, 22.898], [7.158, 3.823, 22.866], [3.897, 2.162, 22.904], [6.296, 1.453, 24.656], [3.148, 7.828, 25.088], [8.018, 6.186, 24.658], [4.793, 4.672, 24.662], [1.508, 2.97, 24.661]]}, "structure_relaxed_in_r2scan": {"lattice_angstrom": [[8.015, 0.0, 0.0], [0.0, 8.015, 0.0], [-2.862, 1.812, 41.789]], "species": ["Au", "Au", "Au", "Au", "Au", "Y", "Y", "Y", "Y", "Se", "Se", "Se", "Se", "Y", "Zn", "Se", "Se", "Se", "Se", "Zn", "Zn", "Zn", "Zn", "Zn", "Se", "Se", "Se", "Se", "Zn", "Zn", "Zn", "Zn", "Se", "Se", "Se", "Se", "Zn", "Zn", "Zn", "Zn", "Se", "Se", "Se", "Se", "Zn", "Zn", "Zn", "Zn", "Se", "Se", "Se", "Se", "Zn", "Zn", "Zn", "Zn", "Se", "Se", "Se", "Se", "Zn", "Zn", "Zn", "Zn", "Se", "Se", "Se", "Se", "Y", "Zn", "Zn", "Zn", "Zn", "Se", "Se", "Se", "Se", "Se", "Y", "Y", "Y", "Y", "Y", "Au", "Au", "Au", "Au", "Au", "Y", "Y", "Y", "Y", "Y", "Au", "Au", "Au", "Au", "Au", "Y", "Y", "Y", "Y", "Y", "Au", "Au", "Au", "Au", "Au", "Y", "Y", "Y", "Y", "Y"], "cartesian_positions_angstrom": [[0.63, 5.133, -15.396], [3.371, 6.899, -15.408], [6.864, 0.672, -15.406], [5.153, 3.354, -15.392], [2.013, 2.016, -14.746], [3.033, 4.541, -13.44], [0.979, 7.511, -13.455], [7.549, 3.019, -13.376], [4.48, 0.983, -13.369], [5.088, 3.518, -11.92], [6.945, 0.501, -11.905], [3.476, 6.905, -11.679], [0.541, 5.127, -11.703], [6.017, 6.016, -10.843], [2.007, 6.014, -9.74], [2.128, 3.866, -8.667], [1.875, 0.144, -8.661], [6.094, 3.976, -8.555], [5.929, 0.032, -8.55], [6.01, 6.01, -7.389], [0.209, 3.928, -7.236], [3.797, 0.078, -7.234], [3.97, 3.88, -7.175], [8.05, 0.127, -7.169], [4.0, 6.0, -5.709], [4.005, 1.966, -5.654], [0.007, 6.02, -5.709], [0.002, 2.043, -5.653], [6.011, 2.004, -4.25], [6.011, 6.011, -4.25], [2.004, 2.004, -4.25], [2.004, 6.011, -4.25], [6.011, 4.007, -2.834], [6.011, 8.014, -2.834], [2.004, 4.007, -2.834], [2.004, 8.014, -2.834], [0.0, 8.014, -1.417], [0.0, 4.007, -1.417], [4.007, 8.014, -1.417], [4.007, 4.007, -1.417], [0.0, 2.004, 0.0], [0.0, 6.011, 0.0], [4.007, 2.004, 0.0], [4.007, 6.011, 0.0], [2.004, 6.011, 1.417], [2.004, 2.004, 1.417], [6.011, 6.011, 1.417], [6.011, 2.004, 1.417], [2.004, 8.014, 2.834], [2.004, 4.007, 2.834], [6.011, 8.014, 2.834], [6.011, 4.007, 2.834], [4.007, 4.007, 4.25], [4.007, 8.014, 4.25], [0.0, 4.007, 4.25], [0.0, 0.0, 4.25], [3.98, 6.01, 5.678], [3.98, 2.001, 5.685], [-0.016, 6.013, 5.725], [0.066, 2.0, 5.584], [6.125, 2.052, 6.929], [1.901, 1.951, 7.122], [2.015, 5.98, 7.15], [5.938, 6.055, 7.144], [5.959, 3.922, 8.447], [6.088, 0.155, 8.519], [2.1, 7.988, 8.641], [1.888, 3.972, 8.704], [4.03, 2.016, 9.379], [7.784, 4.83, 10.063], [0.14, 7.3, 10.121], [3.36, 5.618, 10.143], [5.62, 6.335, 10.33], [3.957, 2.192, 12.145], [0.669, 0.558, 12.25], [7.177, 3.847, 12.32], [2.344, 5.433, 12.451], [5.548, 7.056, 12.718], [1.551, 2.986, 13.667], [6.379, 1.469, 13.761], [4.739, 4.564, 13.793], [3.075, 7.873, 13.795], [7.981, 6.213, 13.84], [3.938, 2.214, 15.79], [0.748, 0.655, 15.827], [7.121, 3.83, 15.83], [2.378, 5.447, 15.802], [5.537, 7.018, 15.875], [6.34, 1.417, 17.464], [3.135, 7.832, 17.502], [7.96, 6.242, 17.496], [4.753, 4.626, 17.492], [1.544, 3.048, 17.429], [0.734, 0.656, 19.236], [5.55, 7.029, 19.344], [2.324, 5.412, 19.324], [7.159, 3.822, 19.316], [3.946, 2.232, 19.249], [6.347, 1.413, 21.119], [3.134, 7.843, 21.193], [7.957, 6.257, 21.122], [4.738, 4.62, 21.127], [1.549, 3.015, 21.12], [0.791, 0.565, 23.031], [5.491, 7.076, 22.974], [2.401, 5.474, 22.932], [7.159, 3.833, 22.873], [3.881, 2.174, 22.971], [6.3, 1.443, 24.716], [3.145, 7.833, 25.116], [8.007, 6.204, 24.731], [4.776, 4.674, 24.732], [1.506, 2.981, 24.74]]}}], "notes_on_the_results": {"notes": ["in cell 1 the two interfaces together are rich in the semiconductor's anions, as the search could choose among a face's endings and add atoms; a real contact with fewer to draw on could have another barrier", "at electron barriers under 0.22 eV the Fermi level is inside r²SCAN's own conduction band, whose electrons may hold the barrier up", "in its cell the two crystals have mixed, so the interface isn't abrupt: the barrier there is that of the mixed layer found, and not of the contact's own crystal and face, and the interface energy includes the heat of that reaction, as far as this thin cell and short search let it go", "the search could add or remove atoms at the chemical potentials given, as if from a reservoir, and the interface energy includes what that gained; had the two crystals been their only source, with pure elements left over, the same cells would give 0.45 J/m², or less if those elements reacted in turn", "the calculated gap is 0.2 to 0.4 eV narrower than the measured one"]}, "run_times": ["structure search with the learned potential PET-MAD (113 atoms): 371 s on 16 vCPUs (AMD EPYC).", "r²SCAN relaxation in our DFT code (113 atoms): 143 s on 16 vCPUs (AMD EPYC).", "r²SCAN single point in our DFT code (113 atoms): 773 s on 16 vCPUs (AMD EPYC)."]}